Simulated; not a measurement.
{"material": "amorphous Hf₅₄Si₂₀Ta₁₄Nb₁₂ oxide", "family": "optical oxide films and glasses", "design": {"base": "Hf", "second": "Nb", "second_percent": 12, "third": "Si", "third_percent": 20, "fourth": "Ta", "fourth_percent": 14}, "nominal_atomic_percent": {"Hf": 17.25, "Nb": 3.83, "O": 68.05, "Si": 6.39, "Ta": 4.47}, "method": "One cell of this glass, which learned potentials quenched from the melt and DFT then relaxed. One cell's values scatter about the glass's. Springs kept the hot anions from pairing. So fast a quench leaves more disorder than a real glass has, and the composition may really crystallise or unmix. VASP then calculated the cells in r²SCAN+rVV10 at one k-point, without spin. A cell counts as relaxed if no force is over 0.15 eV/Å. A learned potential proposes how the ions follow a strain or a field, and directions in which it slides are pinned. That can leave one cell's modulus a fifth too high. The moduli are Voigt's averages, an upper bound. Neighbours are counted within 1.32 times the cation's usual distance to its three nearest anions, and their means are over the cations. The mean bond length averages each kind of bond's median. The formation energy is from the elements' crystals and molecules, whose runs had their own cutoff and k-meshes, with no correction. The electrons' responses are plain r²SCAN's. The spectrum is of independent electrons on a finer mesh, with the empty bands raised by HSE06's shift. Tauc's line is fitted where α is 30,000 to 200,000 per cm, and no gap is given where it ends well below the cells' lowest transitions. The index is at 633 nm, from ε∞ in a finite field, with that spectrum's dispersion.", "check_against_measurements": {"summary": "Against measurements on dense films and bulk glasses of oxides and oxynitrides, this method's mean error, and its root-mean-square error in a change, were: density 1% low and 5% (45 cases); Young's modulus 18% low and 21% (29 cases); index 1% high and 3% (34 cases); dielectric constant κ 3% low and 37% (76 cases); Tauc gap 13% low and 23% (31 cases, and 1 with no value). Over amorphous materials of all sorts, they were 1% high and 2% for 50 bond lengths, and 1% high and 13% for 53 coordination numbers. No formation energy or thermal conductivity was compared.", "properties": {"density": {"bar": "met", "least_change_taken_as_resolved": "12%"}, "Young's modulus": {"bar": "missed, with an error in a change of 21% (23% among films), against a bar of 11% and 64% for predicting no change", "least_change_taken_as_resolved": "26%"}, "refractive index": {"bar": "missed, with an error in a change of 4.1% among films, against a bar of 3.5% and 19% for predicting no change", "least_change_taken_as_resolved": "7%"}, "dielectric constant κ": {"bar": "missed, with an error in a change of 37% (45% among films), against a bar of 15% and 90% for predicting no change", "least_change_taken_as_resolved": "57%"}, "Tauc gap": {"bar": "missed, with an error in a change of 23%, against a bar of 9% and 39% for predicting no change", "least_change_taken_as_resolved": "26%"}, "mean bond length": {"bar": "missed, with an error in a change of 2.7% among films, against a bar of 2% and 22% for predicting no change", "least_change_taken_as_resolved": "4%"}, "mean coordination number": {"bar": "missed, with an error in a change of 13% (15% among films), against a bar of 10% and 69% for predicting no change", "least_change_taken_as_resolved": "17%"}}}, "atoms_in_the_cell": {"Hf": 17, "Nb": 4, "O": 66, "Si": 6, "Ta": 4}, "density_g_per_cm3": 7.293, "youngs_modulus_gpa": 118.386, "mean_coordination": 5.71, "mean_bond_length_angstrom": 2.007, "formation_energy_ev_per_atom": -3.345, "static_dielectric_constant": 19.276, "refractive_index": 2.035, "tauc_gap_ev": 4.57, "bulk_modulus_gpa": 98.184, "shear_modulus_gpa": 45.567, "electronic_dielectric_constant": 4.006, "hse06_gap_between_levels_at_gamma_ev": 4.375, "failures": [], "structure_from_the_learned_potential": {"cubic_cell_side_angstrom": 10.723, "positions_angstrom": {"Hf": [[2.161, 10.532, 9.158], [5.454, 10.344, 8.473], [4.496, 4.647, 9.146], [9.403, 6.975, 0.563], [2.431, 9.227, 3.571], [2.7, 7.526, 7.985], [1.505, 4.332, 7.793], [8.637, 4.51, 5.693], [8.044, 1.111, 1.189], [6.001, 6.298, 6.839], [3.957, 2.176, 6.992], [0.989, 10.62, 6.214], [0.231, 7.089, 5.788], [2.408, 5.229, 0.74], [8.869, 1.562, 4.964], [7.335, 6.902, 3.594], [9.238, 9.796, 8.87]], "Nb": [[1.332, 1.623, 1.627], [7.999, 9.079, 6.069], [9.871, 9.7, 3.19], [7.227, 3.114, 8.215]], "O": [[1.071, 6.331, 7.443], [6.33, 3.985, 9.889], [6.241, 5.08, 2.587], [4.06, 6.699, 6.845], [8.501, 2.652, 9.509], [5.165, 2.882, 2.64], [7.219, 7.556, 7.89], [4.202, 4.257, 0.409], [7.551, 10.152, 7.618], [9.742, 8.91, 1.622], [2.362, 3.35, 6.158], [8.366, 2.501, 6.778], [3.181, 7.49, 4.142], [2.781, 5.33, 2.596], [6.735, 5.431, 5.053], [7.339, 3.082, 4.563], [7.125, 0.306, 5.139], [2.608, 5.564, 9.166], [10.595, 4.395, 6.418], [0.827, 0.184, 2.758], [9.203, 6.318, 5.081], [0.87, 6.774, 0.744], [3.773, 9.261, 8.296], [6.2, 9.015, 9.725], [7.482, 6.858, 10.623], [9.673, 5.07, 10.63], [9.726, 3.424, 4.248], [5.334, 4.115, 7.304], [9.513, 8.306, 6.791], [8.728, 6.498, 2.363], [4.669, 10.043, 1.366], [7.086, 10.388, 2.135], [1.188, 3.545, 0.641], [3.194, 3.196, 8.551], [9.634, 10.444, 5.513], [4.954, 2.091, 5.095], [1.56, 8.616, 6.644], [4.974, 10.259, 3.858], [0.26, 1.752, 5.572], [10.071, 1.905, 1.061], [5.811, 1.753, 8.17], [6.599, 7.902, 5.519], [1.382, 0.744, 10.66], [1.47, 5.568, 4.759], [0.332, 3.203, 8.847], [5.974, 8.052, 2.71], [8.446, 8.719, 4.069], [5.388, 6.47, 9.023], [7.812, 3.158, 1.359], [2.443, 0.866, 7.426], [4.151, 4.956, 4.687], [0.556, 8.596, 4.186], [2.416, 10.672, 4.879], [4.876, 0.093, 6.515], [8.523, 0.11, 10.324], [7.697, 4.879, 7.503], [3.256, 1.493, 1.497], [0.264, 10.529, 8.229], [1.788, 8.587, 9.731], [5.895, 1.642, 0.621], [1.551, 2.834, 3.242], [9.646, 8.161, 9.685], [4.086, 0.508, 9.857], [9.053, 0.76, 3.084], [2.119, 9.028, 1.635], [3.354, 7.014, 0.436]], "Si": [[2.953, 5.894, 4.073], [6.634, 7.483, 9.441], [4.486, 0.794, 0.706], [5.754, 9.616, 2.502], [2.039, 7.925, 0.493], [5.509, 0.492, 5.082]], "Ta": [[5.651, 3.863, 4.144], [6.068, 3.746, 1.145], [10.109, 3.327, 10.438], [0.856, 3.441, 4.839]]}}, "structure_relaxed_by_dft": {"cubic_cell_side_angstrom": 10.683, "positions_angstrom": {"Hf": [[2.144, 10.474, 9.109], [5.437, 10.305, 8.429], [4.484, 4.624, 9.099], [9.38, 6.936, 0.582], [2.519, 9.274, 3.587], [2.696, 7.47, 8.018], [1.484, 4.302, 7.777], [8.616, 4.513, 5.684], [8.015, 1.1, 1.139], [5.99, 6.271, 6.82], [3.896, 2.145, 6.935], [0.951, 10.559, 6.179], [0.256, 7.12, 5.79], [2.398, 5.198, 0.74], [8.817, 1.58, 4.912], [7.31, 6.877, 3.578], [9.198, 9.696, 8.793]], "Nb": [[1.335, 1.628, 1.614], [7.963, 9.057, 6.013], [9.868, 9.69, 3.189], [7.187, 3.091, 8.168]], "O": [[1.061, 6.303, 7.428], [6.317, 3.977, 9.83], [6.213, 5.076, 2.577], [4.032, 6.607, 6.862], [8.449, 2.58, 9.472], [5.199, 2.849, 2.618], [7.217, 7.521, 7.888], [4.199, 4.247, 0.406], [7.488, 10.125, 7.553], [9.73, 8.855, 1.638], [2.349, 3.335, 6.125], [8.338, 2.491, 6.741], [3.17, 7.493, 4.162], [2.766, 5.332, 2.601], [6.72, 5.415, 5.033], [7.309, 3.076, 4.549], [7.067, 0.292, 5.065], [2.577, 5.52, 9.162], [10.548, 4.346, 6.416], [0.858, 0.189, 2.778], [9.171, 6.345, 5.121], [0.87, 6.734, 0.771], [3.77, 9.206, 8.285], [6.191, 8.999, 9.706], [7.445, 6.818, 10.627], [9.649, 5.062, 10.537], [9.674, 3.45, 4.208], [5.337, 4.087, 7.256], [9.498, 8.349, 6.807], [8.73, 6.428, 2.392], [4.633, 10.004, 1.314], [7.035, 10.376, 2.131], [1.177, 3.52, 0.644], [3.18, 3.179, 8.507], [9.563, 10.413, 5.451], [4.916, 2.07, 5.047], [1.581, 8.597, 6.683], [4.887, 10.177, 3.811], [0.24, 1.737, 5.507], [10.044, 1.871, 1.058], [5.775, 1.744, 8.12], [6.545, 7.885, 5.5], [1.398, 0.698, 10.644], [1.451, 5.573, 4.764], [0.325, 3.145, 8.823], [5.952, 8.004, 2.655], [8.413, 8.675, 4.035], [5.358, 6.456, 9.003], [7.828, 3.167, 1.315], [2.403, 0.858, 7.394], [4.134, 4.953, 4.693], [0.6, 8.656, 4.261], [2.437, 0.018, 4.908], [4.835, 0.074, 6.473], [8.498, 0.058, 10.265], [7.663, 4.871, 7.479], [3.266, 1.518, 1.489], [0.246, 10.488, 8.188], [1.776, 8.546, 9.719], [5.891, 1.64, 0.578], [1.568, 2.839, 3.225], [9.649, 8.098, 9.664], [4.057, 0.536, 9.784], [9.017, 0.763, 3.043], [2.098, 8.979, 1.683], [3.356, 6.992, 0.433]], "Si": [[2.936, 5.897, 4.081], [6.609, 7.456, 9.437], [4.468, 0.809, 0.668], [5.717, 9.565, 2.445], [2.034, 7.896, 0.524], [5.447, 0.467, 5.031]], "Ta": [[5.623, 3.853, 4.133], [6.068, 3.75, 1.128], [10.038, 3.3, 10.398], [0.84, 3.439, 4.811]]}}, "run_times": ["melt and quench on the learned potential PET-MAD-S 1.6 (with VASP's single points, to correct its pressure), 6 runs (97 to 100 atoms): 7,633 to 7,757 s each on 4 vCPUs (AMD EPYC).", "r²SCAN+rVV10 relaxation in VASP, 6 runs (97 to 100 atoms): 473 to 1,576 s each on 16 vCPUs (AMD EPYC).", "r²SCAN response to a field in VASP, 4 runs (97 to 100 atoms): 1,648 to 2,662 s each on 16 vCPUs (AMD EPYC).", "r²SCAN+rVV10 force constants in VASP, 4 runs (97 to 100 atoms): 588 to 924 s each on 16 vCPUs (AMD EPYC, Intel Xeon).", "r²SCAN+rVV10 elastic constants in VASP, 6 runs (97 to 100 atoms): 1,213 to 1,475 s each on 16 vCPUs (AMD EPYC, Intel Xeon).", "HSE06 levels in VASP, 4 runs (97 to 100 atoms): 239 to 254 s each on 16 vCPUs (AMD EPYC).", "r²SCAN optical spectrum in VASP, 4 runs (97 to 100 atoms): 799 to 894 s each on 16 vCPUs (AMD EPYC)."]}